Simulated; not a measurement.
{"formula": "Ru2FeAl", "space_group": "P4/mmm", "property": "electric field gradients and quadrupole couplings", "method": {"name": "r²SCAN", "program": "dft", "known_error": "In our tests on 74 crystals, none a known magnet or with a U, 83 quadrupole couplings lay typically 10% from the measured ones, but small ones can be far off, and in four salts with nearly degenerate d orbitals Fe's Mössbauer splittings were mostly 1.6 to 3 times too large."}, "notes": ["The gradients are for atoms at rest. Vzz is the tensor's principal value of largest size. A coupling is the size of eQVzz/h, for the isotope's tabulated quadrupole moment Q (Stone, IAEA, INDC(NDS)-0833, 2021).", "The remaining notes are on the crystal's structure and ground state.", "r²SCAN puts the magnetic metals Cr, Fe and Co too low in energy beside many of their compounds, so one that has been made can seem unstable, most of all where that element is among its competing phases.", "r²SCAN can give a metal moments that are too large, or that the real one lacks, and can choose the wrong order."], "caution": "Some of these results are doubtful; see the notes after them.", "structure": {"cell": {"a": 4.194, "c": 2.961}, "sites": [["Ru", "2e", 0, 0.5, 0.5], ["Fe", "1a", 0, 0, 0], ["Al", "1c", 0.5, 0.5, 0]], "relaxed_in": "r²SCAN", "starting_structure": "a calculated one from the Alexandria database"}, "values": {"sites": {"Ru": {"Vzz_1e21_V_per_m2": 3.84, "asymmetry": 0.92, "isotope": "101Ru", "quadrupole_coupling_size_MHz": 42.8, "highest_NQR_line_MHz": 11.5}, "Fe": {"Vzz_1e21_V_per_m2": 0.16, "asymmetry": 0.0}, "Al": {"Vzz_1e21_V_per_m2": 0.27, "asymmetry": 0.0, "Vzz_axis": "along c", "isotope": "27Al", "quadrupole_coupling_size_MHz": 0.96, "highest_NQR_line_MHz": 0.288}}}, "ground_state": {"method": "r²SCAN", "program": "dft", "energy_above_hull_meV_per_atom": 8, "magnetic_order": "antiferromagnetic"}, "notes_on_the_results": {"notes": ["By Löwdin's projections, Al's p orbital along the axis of Vzz holds 0.72 electrons, and the two across it 0.82 each on average. These counts move charge from anions to cations, so they compare only between sites with like neighbours, and to about 0.03 electron. In our tests an imbalance of under 0.2 electron followed the gradient poorly.", "At Ru and Fe, a coarser mesh of k-points may change the gradient by up to a quarter, or by 0.04 × 10²¹ V/m² where it is small.", "The gradients are those of the magnetic state, whose order, uneven filling of the orbitals or slight distortion can give a site a gradient or an asymmetry that the structure's symmetry forbids. Where it makes a site's atoms differ, the largest is given. Vzz runs from +2.36 to +3.84 at Ru. An NQR line leaves out the hyperfine field of that order, which would split it.", "Where the asymmetry is near 1, Vzz's sign and axis say little.", "The remaining notes are on the crystal's structure and ground state.", "The crystal lies 8 meV per atom above another structure of this formula, one built by analogy with a form of Ru₂FeGa, in space group Fm-3m."]}, "run_times": {"this_property": ["r²SCAN single point with electric field gradients, 2 runs (16 atoms, spin-polarised): 13 s (432 k-points) and 25 s (968 k-points) on 16 vCPUs (AMD EPYC).", "r²SCAN single point (16 atoms, 1,024 k-points, spin-polarised): 31 s on 16 vCPUs (AMD EPYC).", "Together these used 18 vCPU-minutes."]}}